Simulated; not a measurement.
{"material": "ZnO with Cd on 25% of the cation sites, as a (0001) film at 0% biaxial strain", "series": ["ZnO with 12 X on cation sites, in a cell of 48 formula units, as a film at 0% strain: the element X changes", "ZnO with n Cd on cation sites, in a cell of 48 formula units, as a film at 0% strain: the number n changes", "ZnO with 12 Cd on cation sites, in a cell of 48 formula units, as a film: the strain changes"], "method": "Plane-wave PAW DFT in our DFT code, with static nuclei, in a neutral periodic cell of 48 formula units, Zn36Cd12O48. Structures were searched with the learned potential PET-MAD, which also proposed the steps, and relaxed on r²SCAN+rVV10's forces at the k-point (¼, ¼, ¼). Values in r²SCAN, PBEsol and LDA are each relaxed again in that functional, on its own lattice, and HSE06's are single points on the r²SCAN+rVV10 structures. Energies, gaps and charges are taken on four k-points that include Γ, after a search for lower electronic states, which also tries spin in the main method, and in the others if the gap is narrow. A gap is between the last filled and the first empty level there, a defect's included. The smooth cutoff is centred at 570 eV, or 510 eV in HSE06. The film is a bulk cell with no surfaces, whose plane is held at this strain from the same composition's stress-free wurtzite phase (positive is tensile). Its height is free. The cations are in one fixed quasi-random arrangement. Coordinations are Hoppe's effective ones, with their weighted bond lengths. The layered structure is the wurtzite's own cell, relaxed with each column's mean buckling held at zero, so it needn't be a minimum. Two cells' levels are lined up by the mean electrostatic potential at their O atoms. There is no vibrational, surface or interface energy.", "known_errors": ["The checks against measurements give mean differences, for r²SCAN+rVV10 unless another method is named. Our marks were set beforehand. A value's is in brackets, and changes between compositions or stresses have to be within 50% of their size, with 80% going the right way.", "The lattice constant a, against AlScN and GaScN films: 0.8% off on 13 values (mark 1%); the changes are 31% off; 9 of 9 go the right way. This met our marks.", "The ratio c/a, against AlScN, AlBN, GaScN and ZnMgO films: 0.9% off on 20 values (mark 1.5%); the changes are 33% off; 12 of 12 go the right way. This met our marks.", "The HSE06 gap, against AlScN, AlBN, AlYN and ZnMgO films: 12% off on 13 values (mark 10%); the changes are 39% off; 7 of 8 go the right way. This missed our marks.", "The dopant's share past which rock salt is lower than wurtzite, against where it first appears in films: 33% off on 4 values (mark 25%). This missed our marks. It's 49% against 35 to 40% in AlScN, 37% against 58% in ZnMgO, and 19% against 30% in AlCrN.", "Other dopants weren't checked, nor the effects of vacancies or strain.", "VASP's r²SCAN+rVV10 differs by 1% on 7 energies (of 339 meV per formula unit on average).", "In undoped crystals, on 33 energies (of 350 meV per formula unit on average), the differences from the RPA are 3% for r²SCAN+rVV10, 5% for r²SCAN, 9% for PBEsol, 6% for LDA and 4% for HSE06.", "A doped cell's stress-free phases are searched twice, the second time harder. So a lower form may remain.", "Another quasi-random arrangement of the dopants changed 36 energies between phases by 5% on average, and 27 meV per formula unit at most."], "energy_over_the_wurtzite_phase_meV_per_formula_unit": {"layered hexagonal (held flat)": {"r²SCAN+rVV10": 217.2, "r²SCAN": 226.7, "PBEsol": 225.3, "LDA": 242.0, "HSE06": 287.2, "methods_agree_on_the_sign": "yes"}}, "lowest_of_these": {"r²SCAN+rVV10": "wurtzite", "r²SCAN": "wurtzite", "PBEsol": "wurtzite", "LDA": "wurtzite", "HSE06": "wurtzite"}, "changes": {"from": "ZnO with Cd on 25% of the cation sites, stress-free", "the layered hexagonal (held flat) phase's energy over the wurtzite phase's, in meV per formula unit": {"r²SCAN+rVV10": 123.5, "r²SCAN": 121.6, "PBEsol": 118.0, "LDA": 133.1, "HSE06": 166.5, "methods_agree_on_the_sign": "yes"}, "the wurtzite phase's gap, in eV": {"r²SCAN+rVV10": 0.0, "r²SCAN": 0.0, "PBEsol": 0.0, "LDA": 0.0, "HSE06": 0.0, "methods_agree_on_the_sign": "too close to tell"}, "the wurtzite phase's last filled and first empty levels, in eV": {"HSE06": [0.0, 0.0]}}, "phases": {"wurtzite": {"search": "PET-MAD relaxed 17 starts, of which 17 kept this phase, and r²SCAN+rVV10 refined 1.", "r²SCAN+rVV10": {"a_A": 3.319, "c_A": 5.303, "c_over_a": 1.598, "mean_u": 0.3824, "least_and_most_buckling_of_a_column_A": [0.43, 0.7], "volume_per_cation_site_A3": 25.3, "by_element": {"Zn": {"coordination": 4.0, "bond_A": 1.973, "bader_charge_e": 1.29}, "Cd": {"coordination": 4.0, "bond_A": 2.177, "bader_charge_e": 1.21}, "O": {"coordination": 3.8, "bond_A": 2.004, "bader_charge_e": -1.27}}, "mean_stress_in_the_plane_GPa": 0.0}, "r²SCAN": {"a_A": 3.33, "c_A": 5.321}, "PBEsol": {"a_A": 3.321, "c_A": 5.325}, "LDA": {"a_A": 3.278, "c_A": 5.261}, "gap_eV": {"r²SCAN+rVV10": 0.76, "r²SCAN": 0.81, "PBEsol": 0.31, "LDA": 0.36, "HSE06": 2.0}}, "layered hexagonal (held flat)": {"r²SCAN+rVV10": {"a_A": 3.319, "c_A": 4.78, "c_over_a": 1.44, "mean_u": 0.5, "least_and_most_buckling_of_a_column_A": [0.0, 0.0], "volume_per_cation_site_A3": 22.81, "by_element": {"Zn": {"coordination": 3.4, "bond_A": 1.928, "bader_charge_e": 1.3}, "Cd": {"coordination": 4.3, "bond_A": 2.175, "bader_charge_e": 1.23}, "O": {"coordination": 3.3, "bond_A": 1.968, "bader_charge_e": -1.28}}, "mean_stress_in_the_plane_GPa": -13.1}, "r²SCAN": {"a_A": 3.33, "c_A": 4.995}, "PBEsol": {"a_A": 3.321, "c_A": 5.084}, "LDA": {"a_A": 3.278, "c_A": 4.824}, "gap_eV": {"r²SCAN+rVV10": 1.16, "r²SCAN": 1.04, "PBEsol": 0.5, "LDA": 0.73, "HSE06": 2.34}, "last_filled_and_first_empty_levels'_shifts_from_the_wurtzite_phase_eV": {"HSE06": [0.02, 0.36]}}}, "r²SCAN+rVV10_structure_of_the_wurtzite_phase": {"cell_A": [[9.958, 0.0, 0.0], [0.0, 11.499, 0.0], [0.0, 0.0, 10.606]], "fractional_positions": {"Zn": "0.9972 0.0057 0.9988; 0.1575 0.2525 0.0041; 0.9984 0.1637 0.2503; 0.1609 0.4131 0.2454; 0.9921 0.0035 0.5008; 0.1532 0.2536 0.4984; 0.9941 0.1671 0.7517; 0.1548 0.4140 0.7563; 0.9975 0.4977 0.9966; 0.0003 0.6692 0.2549; 0.1579 0.9224 0.2552; 0.9951 0.5009 0.5053; 0.1560 0.7530 0.5003; 0.9914 0.6639 0.7439; 0.1566 0.9189 0.7447; 0.3266 0.1748 0.2580; 0.5037 0.4110 0.2534; 0.5084 0.2484 0.4917; 0.3295 0.4939 0.0056; 0.5050 0.7451 0.9936; 0.5044 0.9230 0.2564; 0.5082 0.7511 0.5055; 0.5071 0.9151 0.7436; 0.8365 0.2504 0.9966; 0.6726 0.1621 0.2590; 0.6754 0.9979 0.5012; 0.8348 0.2491 0.5046; 0.6758 0.1615 0.7414; 0.8377 0.4149 0.7521; 0.6706 0.5036 0.9952; 0.8370 0.7491 0.9966; 0.8408 0.9183 0.2526; 0.6745 0.5019 0.5067; 0.8351 0.7513 0.5015; 0.6774 0.6706 0.7523; 0.8393 0.9158 0.7460", "Cd": "0.1543 0.7496 0.9971; 0.3330 0.9964 0.0114; 0.5074 0.2525 0.0093; 0.3329 0.9999 0.4893; 0.3268 0.1651 0.7436; 0.5059 0.4146 0.7452; 0.3356 0.6671 0.2478; 0.3281 0.4954 0.4902; 0.3303 0.6715 0.7481; 0.6736 0.9947 0.0001; 0.8386 0.4135 0.2497; 0.6703 0.6716 0.2478", "O": "0.9995 0.0032 0.1863; 0.1608 0.2481 0.1919; 0.9946 0.1654 0.4372; 0.1431 0.4123 0.4300; 0.9964 0.0065 0.6867; 0.1459 0.2564 0.6842; 0.9991 0.1688 0.9387; 0.1633 0.4160 0.9442; 0.0132 0.5111 0.1821; 0.1548 0.7612 0.2021; 0.9957 0.6634 0.4417; 0.1455 0.9139 0.4399; 0.9979 0.4999 0.6913; 0.1456 0.7564 0.6873; 0.9827 0.6538 0.9284; 0.1525 0.9263 0.9290; 0.3312 0.0048 0.2213; 0.5031 0.2426 0.2155; 0.3282 0.1875 0.4453; 0.5194 0.4142 0.4406; 0.3328 0.9806 0.6955; 0.5152 0.2372 0.6768; 0.3203 0.1761 0.9490; 0.5007 0.4314 0.9489; 0.3338 0.4823 0.1955; 0.5009 0.7707 0.1774; 0.3328 0.6844 0.4572; 0.5191 0.9108 0.4408; 0.3150 0.4898 0.6947; 0.5179 0.7515 0.6903; 0.3409 0.6580 0.9573; 0.4998 0.9038 0.9280; 0.6723 0.9991 0.2055; 0.8326 0.2343 0.1828; 0.6742 0.1627 0.4451; 0.8337 0.4138 0.4547; 0.6733 0.9966 0.6894; 0.8349 0.2524 0.6908; 0.6811 0.1706 0.9261; 0.8328 0.4147 0.9418; 0.6556 0.4938 0.1804; 0.8504 0.7596 0.1825; 0.6706 0.6654 0.4529; 0.8357 0.9137 0.4395; 0.6860 0.5092 0.6923; 0.8352 0.7541 0.6870; 0.6723 0.6679 0.9409; 0.8520 0.9080 0.9311"}}, "run_times": ["one phase's search with PET-MAD, and its r²SCAN+rVV10 relaxations in our DFT code, 2 runs (96 atoms): 112 to 155 s each on 4 vCPUs (AMD EPYC).", "one phase's r²SCAN+rVV10 relaxations in our DFT code as a clamped film, with starts and steps from PET-MAD (96 atoms): 137 s on 8 vCPUs (Intel Xeon).", "one route's r²SCAN+rVV10 relaxations and elastic bands in our DFT code, with starts and steps from PET-MAD (96 atoms): 1,892 s on 8 vCPUs (AMD EPYC 9755).", "r²SCAN+rVV10 single points in our DFT code, with a search for lower electronic states and Bader charges (96 atoms): 568 s on 8 vCPUs (AMD EPYC 9755).", "the phases, bands and saddle relaxed again in r²SCAN, in our DFT code, with steps from PET-MAD (96 atoms): 1,666 s on 8 vCPUs (AMD EPYC 9755).", "r²SCAN single points in our DFT code, with a search for lower electronic states (96 atoms): 148 s on 8 vCPUs (AMD EPYC 9755).", "the phases, bands and saddle relaxed again in PBEsol, in our DFT code, with steps from PET-MAD (96 atoms): 2,075 s on 8 vCPUs (AMD EPYC 9755).", "PBEsol single points in our DFT code, with a search for lower electronic states (96 atoms): 741 s on 8 vCPUs (AMD EPYC 9755).", "the phases, bands and saddle relaxed again in LDA, in our DFT code, with steps from PET-MAD (96 atoms): 1,188 s on 8 vCPUs (AMD EPYC 9755).", "LDA single points in our DFT code, with a search for lower electronic states (96 atoms): 262 s on 8 vCPUs (AMD EPYC 9755).", "HSE06 single points in our DFT code, with a search for lower electronic states (96 atoms): 66 s on one H100."]}